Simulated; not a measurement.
{"formula": "ErPtGa", "space_group": "Pnma", "property": "electric field gradients and quadrupole couplings", "method": {"name": "r²SCAN", "program": "our DFT code", "known_error": "These runs use's own PAW data, which differ from the ground state's."}, "notes": ["The gradients are for atoms at rest. Vzz is the tensor's principal value of largest size. A coupling is the size of eQVzz/h, for the isotope's tabulated quadrupole moment Q (Stone, IAEA, INDC(NDS)-0833, 2021).", "Spin–orbit coupling is left out, which can move the gradients at and beside Pt. In our tests it moved some heavy elements' by next to nothing, and Bi's in Bi₂Se₃ by over half.", "We haven't compared a gradient at Pt with measurement, so the known error doesn't cover it.", "In our tests on five metals of lanthanides with 4f in the core, each relaxed in both codes, our DFT code's and VASP's gradients at atoms other than the lanthanide and Pt differed by up to a quarter, and small ones and their asymmetries by more.", "Any hyperfine field from the 4f moments of Er is left out.", "The remaining notes are on the crystal's structure and ground state.", "Er is calculated as trivalent, with its 4f electrons held in the core, so their moment and levels are left out. Its PAW file is pslibrary's, regenerated with an added f projector that was set by agreement with VASP.", "The ground state's values with spin–orbit coupling are our DFT code's without it, plus the changes that VASP finds in r²SCAN, since our DFT code can't add it with our PAW files that hold 4f electrons in the core."], "caution": "Some of these results are doubtful; see the notes after them.", "structure": {"cell": {"a": 6.809, "b": 4.388, "c": 7.596}, "sites": [["Er", "4c", 0.0141, 0.25, 0.1995], ["Pt", "4c", 0.2754, 0.25, 0.9027], ["Ga", "4c", 0.1737, 0.25, 0.5758]], "relaxed_in": "r²SCAN", "starting_structure": "a calculated one from the Materials Project"}, "values": {"sites": {"Er": {"Vzz_1e21_V_per_m2": null}, "Pt": {"Vzz_1e21_V_per_m2": 29.7, "asymmetry": 0.34, "Vzz_axis": "at 87° to its shortest bond (to Ga)"}, "Ga": {"Vzz_1e21_V_per_m2": 8.37, "asymmetry": 0.16, "isotope": "69Ga", "quadrupole_coupling_size_MHz": 34.6, "highest_NQR_line_MHz": 17.4}}}, "ground_state": {"method": "r²SCAN", "program": "our DFT code", "energy_above_hull_meV_per_atom": 0, "magnetic_order_without_4f_moments": "none"}, "notes_on_the_results": {"notes": ["In 10²¹ V/m², Vzz comes out as +6.13 (asymmetry 0.24) at Er. That isn't given as a value, since the 4f electrons are frozen as a round shell, which leaves out their own gradient.", "By Löwdin's projections in our DFT code, Pt's d orbitals hold 8.95 electrons, and dxy + dx²−y² − (dxz + dyz)/2 − dz² is −0.03, with z along the axis of Vzz. These counts move charge from anions to cations, so they compare only between sites with like neighbours, and to about 0.03 electron. A positive imbalance makes Vzz more positive, but uneven p orbitals, which aren't counted, often outweigh it.", "The gradient at Pt is what is left of large parts that cancel.", "At Ga, a coarser mesh of k-points may change the gradient by up to a quarter, or by 0.04 × 10²¹ V/m² where it is small.", "The remaining notes are on the crystal's structure and ground state.", "Learned potentials relaxed some other structures of this formula and put them higher, and DFT didn't calculate them, so one may still be lower."]}, "run_times": {"this_property": ["Our DFT code, r²SCAN single point with electric field gradients (12 atoms, 840 k-points): 2.4 min on 4 vCPUs (Intel Xeon).", "Our DFT code, r²SCAN single point with electric field gradients on a coarser k-mesh as a check (12 atoms, 400 k-points): 90 s on 4 vCPUs (Intel Xeon).", "Our DFT code, r²SCAN single point (12 atoms, 400 k-points): 18 s on 16 vCPUs (AMD EPYC).", "Together these used 21 vCPU-minutes."]}}